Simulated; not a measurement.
{"formula": "Co2Al9", "space_group": "P2_1/c", "property": "dilute substitutional solute", "of": {"solute": "Cu"}, "method": {"name": "r²SCAN supercell, relaxed in a fixed cell and corrected for its strain", "program": "dft", "known_error": "In pure non-magnetic metals, plain r²SCAN missed 22 measured heats of solution by 0.13 eV on average and up to 0.5, 32 changes of volume by 0.6 Å³ and up to 3.8, with transition metals' the worst, and 18 bindings with a vacancy by 0.07 eV and up to 0.2, and all three heats at saturation were 0.3 to 0.7 eV too high; no compound was checked."}, "notes": ["One atom of Cu took the place of one of Co or Al in a supercell of 88 atoms that repeats every 11.8 Å, and the atoms were relaxed in the fixed cell. Each of six unlike sites was calculated.", "An element's sites are numbered in the order in which the structure lists them."], "structure": {"cell": {"a": 6.144, "b": 6.234, "c": 8.473, "beta": 95.11}, "sites": [["Co", "4e", 0.2636, 0.1179, 0.8335], ["Al", "2a", 0, 0, 0], ["Al", "4e", 0.0874, 0.71, 0.2296], ["Al", "4e", 0.216, 0.1141, 0.5435], ["Al", "4e", 0.3905, 0.6915, 0.4972], ["Al", "4e", 0.4068, 0.0362, 0.267]], "relaxed_in": "r²SCAN", "starting_structure": "a calculated one from the Materials Project"}, "values": {"replaces": "Co", "heat_of_solution_from_its_element_eV": -0.35, "chemical_potential_of_the_replaced_atom_for_that_heat_from_its_element_eV": -1.56, "heat_of_solution_at_saturation_eV": 0.28, "change_of_volume_Å3_per_solute_atom": 3.2}, "ground_state": {"method": "r²SCAN", "program": "dft", "energy_above_hull_meV_per_atom": 0, "magnetic_order": "none"}, "notes_on_the_results": {"notes": ["Its heat of solution on Co is −0.35 eV, counted from fcc Cu (space group Fm-3m), so dissolving it gives off heat. That is for the growth of the host that favours the solute most, with a chemical potential, counted from the element at 0 K, of −1.56 eV for Co, in equilibrium with elemental Al. The heat would be 0.18 eV on Al1, 0.30 eV on Al4, 0.34 eV on Al3, 0.60 eV on Al2 and 0.75 eV on Al5, in the growth that favours each. So those differences needn't be site preferences. The Cu prefers the site of Co to that of Al1 by 0.59 eV where the host is grown poorest in Co, and the site of Co to that of Al1 by 0.25 eV where it is poorest in Al. At saturation the heat on Co is 0.28 eV, with chemical potentials, counted from the elements at 0 K, of −0.63 eV for Cu and −1.56 eV for Co, in equilibrium with elemental Al and solid CuAl₂ from the Materials Project. The higher the heat at saturation, the less dissolves.", "With the Cu on Co, relaxing moves the nearest atoms: 9 Al by 0.07 Å outwards on average. The Cu ends 0.06 Å off the site, and as nearest neighbours has 9 Al at 2.44 to 2.58 Å. By the cell's stress and the host's bulk modulus, each atom of Cu would swell the crystal by 3.2 Å³, or 22% of a mean atom's volume. The Cu has next to no moment.", "On Al1 the Cu would change the volume by −2.9 Å³, and has 2 Co at 2.46 Å and 8 Al at 2.59 to 2.65 Å. On Al4 it would change the volume by −2.8 Å³, and has 10 Al at 2.55 to 2.83 Å and 2 Co at 2.59 to 2.66 Å. On Al3 it would change the volume by −2.7 Å³, and has 8 Al at 2.57 to 3.06 Å and 2 Co at 2.59 Å. On Al2 it would change the volume by −2.5 Å³, and has 2 Co at 2.50 to 2.59 Å and 7 Al at 2.52 to 2.83 Å.", "No site between the atoms was calculated. Each cell was relaxed again after the Cu had been pushed 0.3 Å off its place, so that no symmetry could hold it. That gained no more than 0.02 eV. A lower form may still have been missed. Zero-point motion and the entropy of vibrations are left out."]}, "run_times": {"this_property": ["Choice of a supercell: 2 s on 16 vCPUs (AMD EPYC).", "r²SCAN single point, 15 runs: from 18 s (22 atoms, 500 k-points) to 4.2 min (88 atoms, 5×5×5 k-mesh) on 16 vCPUs (AMD EPYC), summing to 29 min.", "r²SCAN relaxation in a fixed cell, 18 runs (88 atoms, 16 k-points): from 30 s (4 steps) to 84 s (5 steps) on 16 vCPUs (AMD EPYC), summing to 16 min.", "Together these used 12 vCPU-hours.", "Its runs, timed or not, include those on the perfect crystal, but not any shared ones behind its elements' energies and its competing phases."]}}